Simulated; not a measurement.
{"formula": "La5Mo2O12", "space_group": "P1", "property": "surface energy and band edges", "of": {"face": "(0 1 0)", "terminations": ["2 La, with 4 O at 0.43 Å beneath it as cut", "2 La, with 4 O at 0.43 Å beneath it as cut"]}, "method": {"name": "r²SCAN+U (U = 2.7 eV on Mo) on a slab, with HSE06 for the band edges that are marked so", "program": "dft", "known_error": "Magnets with a gap are untested, and on ten faces of other crystals ionisation energies were on average 0.8 eV too low in r²SCAN and 0.4 eV off in HSE06, and up to 1.7 and 1.1 too low. No slab in those tests had a U."}, "notes": ["Those differ slightly, which adds to the error of any difference between the runs, and can by itself fail a check.", "The slab was started in the crystal's magnetic order, and no other was tried at the face.", "The moments are sizes, for each element's outermost atoms, however deep those lie. Each is within a sphere whose radius is about 0.4 of its atom's shortest bond, so a change in that bond at the face changes the value by that alone.", "The cut breaks 16.7 La–O (2.42 to 2.50 Å) bonds per nm², for the two new faces together.", "The slab's two sides end in the same planes, but their atoms may lie differently, so its energy and stress are their means, and any pair of numbers has one for each.", "The slab is bare and stoichiometric. A learned potential (PET-OMat) chose its cut and starting positions, from which r²SCAN+U relaxed it, with its middle held. A reconstruction may have been missed.", "The remaining notes are on the crystal's structure and ground state.", "The gap in r²SCAN+U may be too narrow, but a U on Mo or W can also open a gap in a crystal that is really a metal.", "r²SCAN+U can choose the wrong magnetic order, or give one to a crystal that really has none.", "With a U, an order of the d orbitals can distort a crystal far more than it really does."], "caution": "Some of these results are doubtful; see the notes after them.", "structure": {"cell": {"a": 6.127, "b": 7.141, "c": 7.823, "alpha": 105.71, "beta": 90.06, "gamma": 115.33}, "sites": [["La", "1a", 0, 0, 0], ["La", "1a", 0.0043, 0.9998, 0.5273], ["La", "1a", 0.3819, 0.7656, 0.7167], ["La", "1a", 0.388, 0.7633, 0.1893], ["La", "1a", 0.6922, 0.3826, 0.8552], ["Mo", "1a", 0.4666, 0.3814, 0.359], ["Mo", "1a", 0.9382, 0.3821, 0.3531], ["O", "1a", 0.1005, 0.6964, 0.9384], ["O", "1a", 0.1214, 0.7045, 0.4385], ["O", "1a", 0.2001, 0.3802, 0.525], ["O", "1a", 0.2096, 0.3842, 0.1835], ["O", "1a", 0.2857, 0.0764, 0.2803], ["O", "1a", 0.2895, 0.0734, 0.7811], ["O", "1a", 0.5914, 0.6868, 0.4321], ["O", "1a", 0.5987, 0.6924, 0.9354], ["O", "1a", 0.6912, 0.3846, 0.541], ["O", "1a", 0.6982, 0.3781, 0.1764], ["O", "1a", 0.7858, 0.0676, 0.7757], ["O", "1a", 0.7995, 0.0592, 0.2827]], "relaxed_in": "r²SCAN+U (U = 2.7 eV on Mo)", "starting_structure": "a calculated one from the Alexandria database", "slab": {"atoms": 114, "thickness_A": 18.5, "surface_cell": {"a": 7.82, "b": 12.25, "gamma": 90.1}}}, "values": {"mean_surface_energy_J_per_m2": 1.18, "ionisation_energy_eV": [2.46, 2.47], "electron_affinity_eV": [1.05, 1.06], "ionisation_energy_hse06_eV": [2.34, 2.34], "electron_affinity_hse06_eV": [0.64, 0.65], "mean_tensile_surface_stress_averaged_over_directions_N_per_m": 0.3, "outer_atoms_move_out_from_slab_middle_A": [{"La": -0.24}, {"La": -0.24}], "moment_within_spheres_of_topmost_atoms_μB": [{"Mo": {"least": 0.44, "greatest": 0.98}}, {"Mo": {"least": 0.45, "greatest": 0.98}}], "their_moment_within_spheres_in_the_crystal_μB": [{"Mo": {"least": 0.5, "greatest": 1.04}}, {"Mo": {"least": 0.5, "greatest": 1.04}}]}, "ground_state": {"method": "r²SCAN+U", "program": "dft", "energy_above_hull_meV_per_atom": 0, "magnetic_order": "antiferromagnetic"}, "notes_on_the_results": {"notes": ["In HSE06 the crystal and the slab may have their open shells in different states, so its band edges are less sure.", "In the slab's middle, the orbitals that have a U started from the crystal's own filling. Near its faces they went on from a thinner slab's, which had started from that too. The free atoms were slightly shaken. Some or all of the outer Mo ions ended in another filling than the crystal's. The outer ions' other fillings weren't searched, and one may lie lower.", "Another cut of this face gives 1.14 J/m², as the mean of its two sides.", "The remaining notes are on the crystal's structure and ground state.", "The crystal's structure is within 0.1 Å of space group C2.", "The crystal's relaxation began in space group C2/m with 19 atoms in the primitive cell, and didn't keep that symmetry.", "A U works against bonds between atoms of Mo or W, and favours moments in their place. In this crystal, atoms of Mo or W have moments, and their polyhedra share edges or faces. Not all such neighbours really bond. But if these do, their moments, their couplings and the gap may be false, and a form with shorter bonds may be more stable. An oxide may also seem much more stable than it is: of 36 with such moments, the U lowered the energy above the hull in 28, and by over 100 meV per atom in 11."]}, "run_times": {"this_property": ["The learned potential PET-OMat, first guess at the structure, which DFT may not use (38 atoms): 12 s on 4 vCPUs (AMD EPYC).", "The learned potential PET-OMat, screening and relaxations of candidate slabs, 7 runs: from 9 s (at most 96 atoms) to 11 min (at most 200 atoms, 9 faces) on 16 vCPUs (AMD EPYC), summing to 27 min.", "r²SCAN+U single point, with its SCF unconverged, 2 runs (6 k-points, spin-polarised, cell with vacuum): 32 min (114 atoms) and 68 min (152 atoms) on 32 vCPUs (AMD EPYC).", "r²SCAN+U single point, 5 runs (6 k-points, spin-polarised, cell with vacuum): from 26 min (114 atoms) to 2.1 h (152 atoms) on 32 vCPUs, summing to 5.0 h.", "r²SCAN+U single point (76 atoms, 9 k-points, spin-polarised, cell with vacuum): 15 min on 16 vCPUs (AMD EPYC).", "r²SCAN+U single point, 17 runs (spin-polarised): from 29 s (38 atoms, 24 k-points) to 5.4 min (38 atoms, 336 k-points) on 16 vCPUs (AMD EPYC), summing to 38 min.", "r²SCAN+U single point, 6 runs (spin-polarised): from 3.6 min (38 atoms, 448 k-points) to 91 min (190 atoms, 32 k-points, cell with vacuum) on 32 vCPUs, summing to 4.1 h.", "r²SCAN+U relaxation in a fixed cell, 5 runs (spin-polarised): from 1.7 min (38 atoms, 24 k-points, 8 steps) to 10 min (114 atoms, 6 k-points, cell with vacuum, 10 steps) on 16 vCPUs (AMD EPYC), summing to 34 min.", "r²SCAN+U single point with band energies, 3 runs (spin-polarised): from 22 s (38 atoms, 18 k-points, bands at 1 k-point) to 8.7 min (114 atoms, 6 k-points, bands at 17 k-points, cell with vacuum) on 16 vCPUs (AMD EPYC), summing to 17 min.", "HSE06 single point with band energies (38 atoms, 18 k-points, bands at 3 k-points, spin-polarised): 2.3 min on 32 vCPUs (AMD EPYC).", "PBEsol+U single point, 2 runs (38 atoms, 4 k-points, spin-polarised): 17 s each on 4 vCPUs (AMD EPYC).", "PBEsol+U search for the lowest filling of the orbitals (38 atoms, 4 k-points, spin-polarised, light settings): 2.9 min on 4 vCPUs (AMD EPYC).", "HSE06 single point with band energies (38 atoms, 18 k-points, bands at 3 k-points, spin-polarised): 15 min on 32 vCPUs (AMD EPYC).", "HSE06 single point, 2 runs (76 atoms, 2 k-points, spin-polarised, cell with vacuum): 45 min each on 32 vCPUs.", "r²SCAN+U single point, out of memory, 2 runs (152 atoms, spin-polarised, cell with vacuum): 29 s (6 k-points) and 99 s (28 k-points) on 32 vCPUs.", "Together these used 436 vCPU-hours.", "These runs were for 8 cuts of its faces together."]}}